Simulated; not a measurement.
{"formula": "MgGa5Al", "space_group": "P4/mmm", "property": "electric field gradients and quadrupole couplings", "method": {"name": "r²SCAN", "program": "dft", "known_error": "In our tests on 74 crystals, 83 quadrupole couplings of various elements lay typically 10% from the measured ones, and within 25% four times in five, though small ones can be far off."}, "caution": "Some of these results are doubtful; see the notes after them.", "structure": {"cell": {"a": 4.038, "c": 7.875}, "sites": [["Mg", "1a", 0, 0, 0], ["Ga", "1c", 0.5, 0.5, 0], ["Ga", "4i", 0, 0.5, 0.2726], ["Al", "1b", 0, 0, 0.5]], "relaxed_in": "r²SCAN", "starting_structure": "a calculated one from the Alexandria database"}, "values": {"sites": null}, "ground_state": {"method": "r²SCAN", "program": "dft", "energy_above_hull_meV_per_atom": 100, "magnetic_order": "none"}, "notes_on_the_results": {"notes": ["The gradients are for atoms at rest. Vzz is the tensor's principal value of largest size, in 10²¹ V/m², and η its asymmetry. C_Q is the size of eQVzz/h, for ²⁷Al, which has spin 5/2 and Q = +146.6 mb (Stone, IAEA, INDC(NDS)-0833, 2021). A site's number counts its element's sites in the structure's order. None is given as a value, since a gradient at Al didn't settle.", "The gradient at Al didn't settle, since its Vzz of about 0.00 changes by 0.07 on a coarser mesh of k-points.", "Vzz at other sites: Mg +0.15, Ga1 +3.41, Ga2 +3.57 (with η = 0.97, so of unsure sign). Vzz at Mg is unsure, since it changes much with the k-points.", "At another element's site that isn't called unsure, a coarser mesh of k-points may change the gradient by up to a quarter, or by 0.04 × 10²¹ V/m² where it is small."]}, "run_times": {"this_property": ["r²SCAN single point with electric field gradients (7 atoms, 3,072 k-points): 12 s on 16 vCPUs (Intel Xeon).", "r²SCAN single point with electric field gradients (7 atoms, 1,440 k-points): 29 s on 4 vCPUs (Intel Xeon).", "Together these used 5.1 vCPU-minutes."]}}